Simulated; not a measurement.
{"material": "amorphous Hf₆₉Zr₂₀Al₁₁ oxide", "family": "amorphous high-κ oxides", "design": {"base": "Hf", "second": "Al", "second_percent": 11, "third": "Zr", "third_percent": 20, "fourth": null, "fourth_percent": 0, "nitrogen": 0}, "nominal_atomic_percent": {"Al": 3.74, "Hf": 23.43, "O": 66.04, "Zr": 6.79}, "method": "One cell of this glass, which learned potentials quenched from the melt and DFT then relaxed. One cell's values scatter about the glass's. Springs kept the hot anions from pairing. So fast a quench leaves more disorder than a real glass has, and the composition may really crystallise or unmix. VASP then calculated the cells in r²SCAN+rVV10 at one k-point, without spin. A cell counts as relaxed if no force is over 0.15 eV/Å. A learned potential proposes how the ions follow a strain or a field, and directions in which it slides are pinned. That can leave one cell's modulus a fifth too high. The moduli are Voigt's averages, an upper bound. Neighbours are counted within 1.32 times the cation's usual distance to its three nearest anions, and their means are over the cations. The mean bond length averages each kind of bond's median. The formation energy is from the elements' crystals and molecules, whose runs had their own cutoff and k-meshes, with no correction. The electrons' responses are plain r²SCAN's. The spectrum is of independent electrons on a finer mesh, with the empty bands raised by HSE06's shift. Tauc's line is fitted where α is 30,000 to 200,000 per cm, and no gap is given where it ends well below the cells' lowest transitions. The index is at 633 nm, from ε∞ in a finite field, with that spectrum's dispersion.", "check_against_measurements": {"summary": "Against measurements on dense films and bulk glasses of oxides and oxynitrides, this method's mean error, and its root-mean-square error in a change, were: density 1% low and 5% (45 cases); Young's modulus 18% low and 21% (29 cases); index 1% high and 3% (34 cases); dielectric constant κ 3% low and 37% (76 cases); Tauc gap 13% low and 23% (31 cases, and 1 with no value). Over amorphous materials of all sorts, they were 1% high and 2% for 50 bond lengths, and 1% high and 13% for 53 coordination numbers. No formation energy or thermal conductivity was compared.", "properties": {"density": {"bar": "met", "least_change_taken_as_resolved": "12%"}, "Young's modulus": {"bar": "missed, with an error in a change of 21% (23% among films), against a bar of 11% and 64% for predicting no change", "least_change_taken_as_resolved": "26%"}, "refractive index": {"bar": "missed, with an error in a change of 4.1% among films, against a bar of 3.5% and 19% for predicting no change", "least_change_taken_as_resolved": "7%"}, "dielectric constant κ": {"bar": "missed, with an error in a change of 37% (45% among films), against a bar of 15% and 90% for predicting no change", "least_change_taken_as_resolved": "57%"}, "Tauc gap": {"bar": "missed, with an error in a change of 23%, against a bar of 9% and 39% for predicting no change", "least_change_taken_as_resolved": "26%"}, "mean bond length": {"bar": "missed, with an error in a change of 2.7% among films, against a bar of 2% and 22% for predicting no change", "least_change_taken_as_resolved": "4%"}, "mean coordination number": {"bar": "missed, with an error in a change of 13% (15% among films), against a bar of 10% and 69% for predicting no change", "least_change_taken_as_resolved": "17%"}}}, "atoms_in_the_cell": {"Al": 4, "Hf": 24, "O": 68, "Zr": 7}, "density_g_per_cm3": 8.026, "youngs_modulus_gpa": 148.162, "mean_coordination": 6.229, "mean_bond_length_angstrom": 2.084, "formation_energy_ev_per_atom": -3.657, "bulk_modulus_gpa": 138.598, "shear_modulus_gpa": 56.044, "failures": [], "structure_from_the_learned_potential": {"cubic_cell_side_angstrom": 10.844, "positions_angstrom": {"Al": [[2.777, 2.157, 5.667], [2.468, 4.717, 3.894], [4.192, 5.806, 1.456], [3.943, 7.297, 9.839]], "Hf": [[6.555, 4.276, 1.452], [7.476, 3.992, 7.197], [10.66, 3.321, 1.844], [9.876, 7.621, 1.443], [10.728, 3.299, 7.422], [8.25, 7.29, 6.747], [10.412, 1.565, 4.597], [7.033, 9.855, 0.916], [10.001, 5.422, 4.64], [7.494, 2.056, 9.903], [7.857, 1.826, 2.466], [6.866, 6.797, 9.82], [4.092, 5.988, 7.216], [1.485, 5.66, 10.009], [2.942, 9.611, 6.856], [5.437, 4.13, 4.656], [9.273, 4.711, 10.092], [1.537, 10.27, 2.247], [4.26, 10.496, 10.101], [2.989, 2.574, 1.289], [2.907, 2.917, 8.904], [7.025, 9.761, 8.502], [0.239, 8.901, 4.96], [7.26, 7.172, 3.585]], "O": [[5.427, 8.311, 3.652], [0.21, 10.568, 9.29], [10.785, 9.723, 0.864], [9.94, 1.458, 2.448], [8.87, 3.237, 8.53], [6.29, 3.013, 3.203], [5.828, 6.258, 0.794], [7.627, 8.486, 5.111], [5.577, 0.253, 4.956], [3.732, 1.657, 10.316], [0.004, 4.955, 8.77], [6.653, 7.885, 7.896], [2.141, 8.428, 5.284], [3.266, 0.918, 2.48], [0.913, 0.133, 4.024], [2.68, 4.857, 8.212], [9.262, 6.425, 2.99], [3.113, 6.47, 0.277], [5.764, 5.053, 6.662], [0.394, 7.352, 10.691], [8.636, 6.454, 0.118], [10.27, 3.547, 3.833], [2.581, 9.764, 0.434], [5.0, 6.14, 9.033], [7.353, 0.157, 6.867], [9.599, 2.697, 10.806], [6.323, 0.194, 10.008], [9.649, 10.327, 5.319], [10.842, 4.973, 0.612], [1.174, 2.226, 8.526], [8.918, 8.983, 7.714], [0.329, 8.5, 2.963], [8.336, 0.494, 0.806], [3.247, 0.451, 5.841], [6.375, 2.49, 8.287], [10.109, 7.308, 5.745], [8.075, 5.825, 8.301], [3.566, 3.229, 4.446], [8.732, 0.539, 9.139], [3.085, 9.216, 3.083], [5.069, 8.585, 9.994], [1.113, 1.526, 0.982], [1.097, 5.53, 4.608], [2.74, 10.042, 8.793], [7.831, 5.971, 5.19], [6.546, 2.291, 0.836], [6.9, 10.759, 2.873], [3.233, 6.094, 2.896], [7.227, 4.31, 10.296], [8.493, 3.805, 1.944], [5.08, 10.179, 1.21], [1.778, 3.678, 2.524], [2.297, 3.866, 10.604], [5.007, 10.477, 7.933], [9.863, 1.651, 6.641], [4.43, 4.049, 1.447], [7.662, 8.7, 10.211], [4.15, 7.889, 6.493], [0.863, 9.794, 6.86], [9.38, 4.344, 6.274], [6.044, 5.555, 3.267], [1.108, 2.65, 5.73], [3.759, 5.572, 5.201], [8.055, 8.439, 2.047], [3.824, 2.558, 7.096], [2.404, 7.438, 8.924], [6.521, 2.852, 5.792], [8.355, 1.503, 4.413]], "Zr": [[7.583, 10.527, 4.893], [4.691, 10.472, 3.152], [3.672, 7.529, 4.314], [9.956, 10.689, 7.53], [5.448, 1.239, 6.754], [10.231, 0.716, 0.024], [1.299, 9.044, 9.959]]}}, "structure_relaxed_by_dft": {"cubic_cell_side_angstrom": 10.817, "positions_angstrom": {"Al": [[2.775, 2.148, 5.635], [2.454, 4.703, 3.901], [4.181, 5.8, 1.465], [3.942, 7.28, 9.825]], "Hf": [[6.54, 4.274, 1.445], [7.446, 3.971, 7.2], [10.641, 3.317, 1.832], [9.857, 7.603, 1.422], [10.705, 3.311, 7.399], [8.217, 7.259, 6.722], [10.392, 1.556, 4.584], [7.017, 9.847, 0.905], [9.953, 5.395, 4.623], [7.479, 2.041, 9.893], [7.841, 1.834, 2.468], [6.846, 6.789, 9.792], [4.065, 5.983, 7.207], [1.486, 5.636, 9.974], [2.932, 9.576, 6.832], [5.434, 4.151, 4.654], [9.245, 4.696, 10.067], [1.535, 10.232, 2.242], [4.25, 10.473, 10.08], [2.986, 2.564, 1.299], [2.89, 2.894, 8.893], [7.008, 9.732, 8.476], [0.235, 8.859, 4.959], [7.254, 7.165, 3.549]], "O": [[5.425, 8.304, 3.616], [0.213, 10.548, 9.259], [10.753, 9.687, 0.855], [9.921, 1.448, 2.437], [8.854, 3.216, 8.514], [6.294, 3.036, 3.206], [5.81, 6.254, 0.786], [7.621, 8.455, 5.082], [5.572, 0.256, 4.943], [3.726, 1.648, 10.307], [10.807, 4.959, 8.737], [6.624, 7.864, 7.867], [2.13, 8.38, 5.277], [3.252, 0.911, 2.48], [0.92, 0.13, 4.014], [2.658, 4.832, 8.205], [9.238, 6.418, 2.98], [3.098, 6.453, 0.279], [5.74, 5.044, 6.658], [0.378, 7.33, 10.625], [8.597, 6.428, 0.133], [10.231, 3.528, 3.82], [2.576, 9.732, 0.436], [4.989, 6.118, 9.015], [7.345, 0.152, 6.847], [9.587, 2.697, 10.78], [6.312, 0.19, 9.991], [9.632, 10.304, 5.295], [0.002, 4.974, 0.611], [1.144, 2.22, 8.526], [8.891, 8.948, 7.676], [0.338, 8.471, 2.958], [8.31, 0.522, 0.789], [3.24, 0.442, 5.82], [6.351, 2.469, 8.278], [10.076, 7.266, 5.739], [8.048, 5.805, 8.287], [3.572, 3.22, 4.426], [8.71, 0.533, 9.112], [3.077, 9.187, 3.091], [5.081, 8.56, 9.98], [1.116, 1.526, 0.973], [1.078, 5.506, 4.615], [2.738, 10.015, 8.769], [7.782, 5.94, 5.157], [6.519, 2.285, 0.852], [6.891, 10.737, 2.857], [3.213, 6.07, 2.897], [7.201, 4.279, 10.262], [8.484, 3.806, 1.927], [5.063, 10.166, 1.206], [1.771, 3.672, 2.526], [2.277, 3.844, 10.589], [5.001, 10.46, 7.926], [9.842, 1.654, 6.62], [4.42, 4.042, 1.442], [7.663, 8.684, 10.179], [4.165, 7.877, 6.456], [0.861, 9.755, 6.842], [9.336, 4.333, 6.262], [6.003, 5.569, 3.241], [1.113, 2.655, 5.715], [3.736, 5.551, 5.205], [8.049, 8.431, 2.029], [3.8, 2.547, 7.08], [2.426, 7.414, 8.876], [6.506, 2.848, 5.781], [8.336, 1.499, 4.408]], "Zr": [[7.571, 10.497, 4.873], [4.685, 10.444, 3.151], [3.672, 7.513, 4.3], [9.918, 10.67, 7.51], [5.439, 1.246, 6.738], [10.216, 0.719, 0.023], [1.294, 9.021, 9.918]]}}, "run_times": ["melt and quench on the learned potential PET-MAD-S 1.6 (with VASP's single points, to correct its pressure), 6 runs (98 to 103 atoms): 6,088 to 7,564 s each on 4 vCPUs (AMD EPYC).", "r²SCAN+rVV10 relaxation in VASP, 6 runs (98 to 103 atoms): 342 to 672 s each on 16 vCPUs (AMD EPYC, Intel Xeon).", "r²SCAN response to a field in VASP, 4 runs (100 to 103 atoms): 1,540 to 9,271 s each on 16 vCPUs (AMD EPYC).", "r²SCAN+rVV10 force constants in VASP, 4 runs (100 to 103 atoms): 539 to 664 s each on 16 vCPUs (AMD EPYC).", "r²SCAN+rVV10 elastic constants in VASP, 6 runs (98 to 103 atoms): 966 to 1,220 s each on 16 vCPUs (AMD EPYC, Intel Xeon).", "HSE06 levels in VASP, 4 runs (100 to 103 atoms): 178 to 291 s each on 16 vCPUs (AMD EPYC).", "r²SCAN optical spectrum in VASP, 4 runs (100 to 103 atoms): 516 to 1,217 s each on 16 vCPUs (AMD EPYC)."]}